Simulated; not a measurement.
{"formula": "Ba12MgIn7", "space_group": "R-3", "property": "orbital make-up of the electronic states", "method": {"name": "r²SCAN, with Löwdin's projections of the states", "program": "our DFT code", "known_error": "In our tests on 61 crystals, our DFT code and VASP agreed within 0.05 eV on a centre and 1 point on a share nine times in ten, but another choice of orbitals often changes a share by 10 to 60% of itself, and typically moves a centre by 0.1 eV, or by 0.3 for an early metal's d and 0.7 for a metal's p."}, "notes": ["Our DFT code projects the states on free atoms' orbitals, made orthogonal by Löwdin's method, and our own script averages over energy, so counts and shares are approximate.", "A shell's centre is the mean energy of the middle 80% of its filled states, over all its element's atoms, and its marks are the means around their 10% and 90% points. Its count includes its share of the bonds, so a formally empty shell has one too.", "Energies are from the Fermi level, and states are counted down to −17 eV. A shell may have gaps between its marks, so its centre is a mean and needn't be a level. Weight in a distant band can pull a mark far out, and the centre too.", "Densities of states are of both spins, and are converged to about 5%, except beside narrow peaks and in dips. Those at the Fermi level are averaged over about 0.1 eV, so beside a steep edge they take in its tail.", "The rest of the states lies in shells that aren't named, such as most elements' outer s, or in no orbital, as between the atoms. Most metals' empty p shells aren't projected on, so their neighbours' counts and shares take in part of that weight.", "The empty d shell of Ba is projected on for the shares, and not for the counts.", "The d shell of Ba is wide enough to take in part of the neighbours' states, so its weight at the Fermi level can be too high.", "These states are calculated without spin–orbit coupling, which would split Ba 5p and In 5p."], "caution": "The crystal's structure or ground state is in some doubt; see the notes after the results.", "values": {"filled_shells": {"Ba 5p": {"electrons_per_atom": 6.0, "centre_eV": -14.54, "lower_mark_eV": -14.8, "upper_mark_eV": -14.2}, "In 5s": {"electrons_per_atom": 1.6, "centre_eV": -4.97, "lower_mark_eV": -6.5, "upper_mark_eV": -2.6}, "In 5p": {"electrons_per_atom": 3.1, "centre_eV": -1.13, "lower_mark_eV": -5.0, "upper_mark_eV": -0.3}}, "states_at_the_fermi_level_per_eV_per_atom": 0.39, "mean_states_per_eV_per_atom_in_ranges_from_the_fermi_level": {"−1.5 to 0 eV": 0.87, "−0.3 to 0 eV": 0.82, "0 to 0.3 eV": 0.62, "0 to 1.5 eV": 1.07}, "shares_at_the_fermi_level_percent": {"Ba 5d": 58, "In 5p": 26, "In 5s": 1, "the rest": 14}, "states_at_the_fermi_level_per_eV_per_atom_of_its_element": {"Ba 5d": 0.38, "In 5s": 0.014, "In 5p": 0.3}}, "structure": {"cell": {"a": 17.488, "c": 10.899}, "sites": [["Ba", "18f", 0.0301, 0.4394, 0.3098], ["Ba", "18f", 0.0398, 0.1701, 0.271], ["Mg", "3a", 0, 0, 0], ["In", "3b", 0, 0, 0.5], ["In", "18f", 0.0455, 0.1857, 0.938]], "relaxed_in": "r²SCAN", "starting_structure": "a calculated one from the Alexandria database"}, "ground_state": {"method": "r²SCAN", "program": "our DFT code", "energy_above_hull_meV_per_atom": 86, "magnetic_order": "ferromagnetic"}, "notes_on_the_results": {"notes": ["Within 1.5 eV of the Fermi level the density of states, per eV and atom and averaged over about 0.1 eV, is highest (1.49) at −0.50 eV. It stays above half of that from −0.78 to −0.12 eV. Within 1.5 eV of the Fermi level it is lowest (0.38) at +0.05 eV.", "The remaining notes are on the crystal's structure and ground state.", "DFT often gives a metal weak moments that the real one lacks, so this one's may not be real."]}, "run_times": {"this_property": ["Our DFT code, r²SCAN single point with density of states, 4 runs (20 atoms, 4×4×4 k-mesh, 8×8×8 k-mesh for the density of states, spin-polarised): 21 to 24 min each on 16 vCPUs (Intel Xeon), summing to 89 min.", "Of these, the runs added for the analysis of the shells (methods run: r²SCAN) used 12 vCPU-hours.", "Of these, the runs added for the analysis of the Fermi level (methods run: r²SCAN) used 12 vCPU-hours.", "A calculation may also rest on runs that weren't added for it."]}}